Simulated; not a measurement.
{"series": "Rh(EtCp)(chd)* → Rh(chd)* + (EtCp)* (EtCp is ethylcyclopentadienyl, C7H9) (chd is 1,3-cyclohexadiene, C6H8) on Rh(211)", "what_changes": "the layer that covers the face", "about": "These values are gathered from the members' own records, and the series may have further members that aren't given here. A pair of members is compared in the methods that have both. The methods disagree on it if two put it in opposite orders, each by more than any stated margin, and it's otherwise too close to tell if one is within that margin. Signs are counted likewise. A percentage is null where the mean size is within the margin. Agreement between methods doesn't show that they're right.", "quantities": [{"quantity": "the top above the free molecule, in eV", "methods_and_checks": ["Plane-wave PAW DFT. rev-vdW-DF2 made the structures and vibrations, from starts that learned potentials proposed, and r²SCAN+rVV10, optB88-vdW and RPBE are single points on those structures. optB88-vdW is close kin to rev-vdW-DF2, so their agreement shows little. RPBE has no dispersion, so it binds large fragments too weakly, to the slab and to each other. A star marks what is adsorbed. Energies are electronic, with no zero-point energy unless they say so. PET-MAD ran with D3 dispersion. A covered cell keeps its whole layer, and no barrier to getting through that is counted. Against 15 barriers of small molecules on Ru, Rh, Ir and NiAl, derived from measurements (three are those of functionals that match molecular beams, one of them RPBE), the mean absolute error was 0.41 eV (46% of the mean size) in rev-vdW-DF2, 0.50 (55%) in r²SCAN+rVV10, 0.35 (39%) in optB88-vdW and 0.16 (18%) in RPBE. On average rev-vdW-DF2 put the 7 from the gas 0.56 eV (77%) too low, the 5 splittings on the surface 0.29 eV (31%) too low and the 3 recombinations 0.28 eV (22%) too high. In rev-vdW-DF2, 29 differences between them of over 0.2 eV (0.87 on average) were 58% off, and 86% had the right sign. So rev-vdW-DF2 missed our pass mark (0.2 eV and 25%, with differences under 50% off and 85% right in sign). RPBE met it. Trends between faces are barely tested. No measured case had a halogen, a precursor or a large ligand, or was on Mo or a silicide. That check is of clean faces. Among spectators only two values were checked, water's binding among O on Ru and CO's barrier to burning among O on Rh (with 0.44 of a layer, against the measured 0.5), and the mean absolute error was 0.18 eV (20% of the mean size) in rev-vdW-DF2, 0.33 (37%) in r²SCAN+rVV10, 0.18 (21%) in optB88-vdW and 0.27 (30%) in RPBE. These are too few for a pass."], "members": [{"member": "none", "note": "The saddle's mode hardly changes the reacting Rh–C distance, so it's mainly another motion, such as a turn, a slide or an approach to the slab.", "rev-vdW-DF2": -3.45, "r²SCAN+rVV10": -4.06, "optB88-vdW": -3.47, "RPBE": -0.37}, {"member": "(EtCp)*, 2 in the cell, or 1.1 a nm² (EtCp is ethylcyclopentadienyl, C7H9)", "note": "The reactants are still whole on both sides of this saddle, so it only changes how they're bound.", "rev-vdW-DF2": -3.13, "r²SCAN+rVV10": -3.72, "optB88-vdW": -3.14, "RPBE": 0.21}, {"member": "NH*, 14 in the cell, or 7.9 a nm²", "note": "On the lowest proposed path DFT couldn't converge this step's saddle, so the barrier is only an estimate, which may be too high or too low. Its own record lists doubts.", "rev-vdW-DF2": 0.51, "r²SCAN+rVV10": 0.02, "optB88-vdW": 0.3, "RPBE": 3.4}, {"member": "H*, 20 in the cell, or 11.2 a nm²", "note": "The Rh–C distance is already 2.82 Å in the minimum before this saddle, which is past what counts as a bond. Its own record lists doubts.", "rev-vdW-DF2": -2.76, "r²SCAN+rVV10": -3.5, "optB88-vdW": -2.58, "RPBE": 0.74}], "agreement": {"margin": 0.05, "all methods but RPBE": {"on_each_member's_sign": {"agree": 3, "disagree": 0, "too_close_to_tell": 1}, "on_each_pair's_order": {"agree": 6, "disagree": 0}}, "all methods": {"on_each_member's_sign": {"agree": 1, "disagree": 2, "too_close_to_tell": 1}, "on_each_pair's_order": {"agree": 6, "disagree": 0}}, "r²SCAN+rVV10 against rev-vdW-DF2": {"on_each_member's_sign": {"agree": 3, "disagree": 0, "too_close_to_tell": 1}, "on_each_pair's_order": {"agree": 6, "disagree": 0}, "mean_difference": -0.607, "mean_absolute_difference_as_percent_of_the_mean_size": 24.7, "mean_absolute_difference_in_changes_between_members_as_percent_of_their_mean_size": 6.3}, "optB88-vdW against rev-vdW-DF2": {"on_each_member's_sign": {"agree": 4, "disagree": 0}, "on_each_pair's_order": {"agree": 6, "disagree": 0}, "mean_difference": -0.015, "mean_absolute_difference_as_percent_of_the_mean_size": 4.3, "mean_absolute_difference_in_changes_between_members_as_percent_of_their_mean_size": 9.6}, "RPBE against rev-vdW-DF2": {"on_each_member's_sign": {"agree": 2, "disagree": 2}, "on_each_pair's_order": {"agree": 6, "disagree": 0}, "mean_difference": 3.2, "mean_absolute_difference_as_percent_of_the_mean_size": 130.1, "mean_absolute_difference_in_changes_between_members_as_percent_of_their_mean_size": 17.1}}}]}